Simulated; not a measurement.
{"formula": "TiO2", "space_group": "P4_2/mnm", "property": "the electronic and static permittivities, Born charges and optical vibrations at Γ", "method": {"name": "the dielectric response, starting from the crystal as relaxed in LDA", "program": "our DFT code", "run_in": "LDA", "as_run": ["Our DFT code calculated the response to a field and the vibrations at Γ by perturbation theory in LDA, for the relaxed crystal."], "by_quantity": ["birefringence: LDA, of the electrons alone, at long wavelengths; in size", "refractive index: LDA, of the electrons alone, at long wavelengths"], "in_general": "Perturbation theory gives the electronic permittivity and, except in most magnets, the Born charges. Where it can't take the ground state's functional, another stands in. Harmonic vibrations give the ions' part. Against measurements, r²SCAN's electronic permittivity was typically 5% off (HSE06's 2%), at worst 31% high or 66% low, and the top frequency 3%. Across 120 crystals, r²SCAN's static permittivity was typically 4% off below 20, and 21% above. Our DFT code gives the electrons' response and force constants. A repeat uses VASP. Our own scripts take slopes where runs give only forces or Berry phases, impose symmetry and sum rules, find the modes, and apply Gonze and Lee's formulas."}, "notes": ["Our DFT code calculated the response to a field and the vibrations at Γ by perturbation theory in LDA, for the relaxed crystal."], "values": {"electronic_permittivity": 7.93, "static_permittivity": 263.4, "refractive_index": 2.815, "birefringence": 0.238, "lowest_optical_vibration_at_Γ_in_cm⁻¹": 94, "highest_vibration_at_Γ_without_the_longitudinal_shift_in_cm⁻¹": 817, "highest_vibration_at_Γ_with_the_longitudinal_shift_in_cm⁻¹": 817}, "structure": {"cell": {"a": 4.548, "c": 2.917}, "sites": [["Ti", "2a", 0, 0, 0], ["O", "4f", 0.304, 0.304, 0]], "relaxed_in": "LDA", "starting_structure": "a measured one from the Crystallography Open Database"}, "notes_on_the_results": {"notes": ["Electronic permittivity ε∞, with the ions held: 7.47 in the plane of a and b and 8.83 along c, with a mean of 7.93. Well below the gap and above the vibrations, the mean gives a refractive index of 2.815, and the birefringence is 0.238, with the higher index for a field along c.", "Born charges in e, as means over directions: Ti +6.76 (principal values +5.32, +7.32 and +7.64), O −3.38 (principal values −4.96, −3.82 and −1.36).", "Static permittivity, with the ions free and the cell held: 207 in the plane of a and b and 377 along c, with a mean of 263. Of the 255 that the ions add to the mean, 129 comes from the vibration at 126 cm⁻¹ (kinetic energy 57% O and 43% Ti) and 123 from that at 116 cm⁻¹ (60% O and 40% Ti). The polar vibrations' mean frequency, weighted by what each adds and taken over inverse squares, is 122 cm⁻¹.", "Optical vibrations at Γ, without the longitudinal shift, in cm⁻¹: 94, 116*, 126* (×2), 137, 381* (×2), 389, 419, 463 (×2), 486* (×2), 609, 817. Those marked * are infrared-active. The lowest one's kinetic energy is 99% Ti, and the highest one's 100% O. With the field that a long polar wave brings, the polar vibrations reach 792 cm⁻¹ at most, so the highest frequency is still the 817 of one that isn't polar."]}, "run_times": {"this_calculation": ["Our DFT code, LDA DFPT Γ-point phonons, permittivity and Born charges with their ground state (6 atoms, 216 k-points, 288-point k-mesh for the field's response in a reduced basis): 68 s on 4 vCPUs (Intel Xeon)."]}}